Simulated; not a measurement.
{"formula": "AgBiSnTe3", "space_group": "P2_1/m", "property": "orbital make-up of the electronic states", "method": {"name": "r²SCAN+rVV10, with Löwdin's projections of the states", "program": "our DFT code", "known_error": "In our tests on 61 crystals, our DFT code and VASP agreed within 0.05 eV on a centre and 1 point on a share nine times in ten, but another choice of orbitals often changes a share by 10 to 60% of itself, and typically moves a centre by 0.1 eV, or by 0.3 for an early metal's d and 0.7 for a metal's p."}, "notes": ["Our DFT code projects the states on free atoms' orbitals, made orthogonal by Löwdin's method, and our own script averages over energy, so counts and shares are approximate.", "A shell's centre is the mean energy of the middle 80% of its filled states, over all its element's atoms, and its marks are the means around their 10% and 90% points. Its count includes its share of the bonds, so a formally empty shell has one too.", "Energies are from the valence-band top, and states are counted down to −12 eV, or −17 for Bi 6s, Bi 6p, Sn 5s, Sn 5p, Te 5s and Te 5p. A shell may have gaps between its marks, so its centre is a mean and needn't be a level. Weight in a distant band can pull a mark far out, and the centre too.", "The shares of the highest filled and the lowest empty state are means over any states that are degenerate with them. Those within 0.3 eV can differ, since a flatter band nearby can outweigh that state.", "The rest of the states lies in shells that aren't named, such as most elements' outer s, or in no orbital, as between the atoms. Most metals' empty p shells aren't projected on, so their neighbours' counts and shares take in part of that weight.", "These states are calculated without spin–orbit coupling, which would split Bi 6p, Sn 5p and Te 5p, and could mix or swap the make-up of the band edges.", "The remaining notes are on the crystal's structure and ground state.", "The ground state's two gaps alone don't show whether spin–orbit coupling has inverted the bands.", "r²SCAN+rVV10 puts Cu's and Ag's filled d levels too high, so such a compound's gap is typically 0.6 to 1.1 eV too narrow, and can close.", "With spin–orbit coupling a gap in r²SCAN+rVV10 is usually too narrow, unless the bands are inverted, so it needn't be nearer the real one than the gap without."], "values": {"filled_shells": {"Ag 4d": {"electrons_per_atom": 9.9, "centre_eV": -4.27, "lower_mark_eV": -5.0, "upper_mark_eV": -2.7}, "Bi 6s": {"electrons_per_atom": 2.0, "centre_eV": -10.82, "lower_mark_eV": -12.9, "upper_mark_eV": -4.7}, "Bi 6p": {"electrons_per_atom": 2.6, "centre_eV": null, "lower_mark_eV": null, "upper_mark_eV": -1.5}, "Sn 5s": {"electrons_per_atom": 1.9, "centre_eV": -6.1, "lower_mark_eV": -8.7, "upper_mark_eV": -1.2}, "Sn 5p": {"electrons_per_atom": 1.9, "centre_eV": null, "lower_mark_eV": null, "upper_mark_eV": -1.1}, "Te 5s": {"electrons_per_atom": 1.8, "centre_eV": -10.86, "lower_mark_eV": -12.2, "upper_mark_eV": -6.9}, "Te 5p": {"electrons_per_atom": 4.4, "centre_eV": -2.32, "lower_mark_eV": -5.2, "upper_mark_eV": -0.6}}, "shares_within_0.3_eV_of_the_valence_band_top_percent": {"Te 5p": 76, "Sn 5s": 9, "Ag 4d": 5, "Bi 6s": 3, "Bi 6p": 2, "Sn 5p": 2, "Te 5s": 1, "the rest": 3}, "shares_within_0.3_eV_of_the_conduction_band_bottom_percent": {"Sn 5p": 49, "Bi 6p": 25, "Te 5p": 15, "Te 5s": 3, "Ag 4d": 2, "Sn 5s": 1, "the rest": 6}, "shares_of_the_highest_filled_state_percent": {"Te 5p": 75, "Sn 5s": 10, "Ag 4d": 5, "Bi 6s": 5, "Sn 5p": 1, "Bi 6p": 1, "the rest": 2}, "shares_of_the_lowest_empty_state_percent": {"Sn 5p": 55, "Bi 6p": 28, "Te 5p": 10, "Ag 4d": 3, "the rest": 4}}, "structure": {"cell": {"a": 8.696, "b": 4.34, "c": 9.998, "beta": 101.58}, "sites": [["Ag", "2e", 0.0698, 0.25, 0.0822], ["Bi", "2e", 0.6797, 0.25, 0.6425], ["Sn", "2e", 0.1999, 0.25, 0.7872], ["Te", "2e", 0.0738, 0.25, 0.3644], ["Te", "2e", 0.5838, 0.25, 0.3352], ["Te", "2e", 0.729, 0.25, 0.9814]], "relaxed_in": "r²SCAN+rVV10", "starting_structure": "a calculated one from the Alexandria database"}, "ground_state": {"method": "r²SCAN+rVV10", "program": "our DFT code", "energy_above_hull_meV_per_atom": 58, "magnetic_order": "none"}, "notes_on_the_results": {"notes": ["Part of Bi 6p lies far down, among the s bands, which pull its lower mark down to −9.2 eV, and can pull its centre too, which comes out at −3.66 eV, so neither is given as a value.", "Part of Sn 5p lies far down, among the s bands, which pull its lower mark down to −9.9 eV, and can pull its centre too, which comes out at −3.50 eV, so neither is given as a value."]}, "run_times": {"this_property": ["Our DFT code, r²SCAN+rVV10 single point with density of states (12 atoms, 84 k-points, 546-point k-mesh for the density of states): 42 s on 16 vCPUs (AMD EPYC)."]}}